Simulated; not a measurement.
{"material": "amorphous Si₈₇Zr₁₃ oxide", "nominal_atomic_percent": {"O": 66.67, "Si": 29.0, "Zr": 4.33}, "how_its_cells_were_made": "The learned potential PET-MAD-S 1.6 cooled 6 melts of about 100 atoms (starting temperature 4300 to 4500 K) at 94 to 99 K/ps, with its pressure corrected to DFT's, to 45% of their starting temperature, and then to 300 K in a few ps. VASP, in r²SCAN+rVV10 without spin, then relaxed each glass's atoms and volume at 0 K. Springs kept the hot anions from pairing. So fast a quench leaves more disorder than a real glass has, and the composition may really crystallise or unmix.", "cell": "Number 6 of 6. One cell's values scatter about the glass's.", "atoms_in_the_cell": {"O": 66, "Si": 29, "Zr": 4}, "structure": {"method": "A learned potential's quench, last relaxed in r²SCAN+rVV10 by our DFT code.", "cubic_cell_side_angstrom": 11.511, "positions_angstrom": {"O": [[1.33, 8.74, 6.71], [10.3, 8.84, 7.47], [7.54, 1.21, 2.6], [0.56, 2.68, 0.62], [4.38, 3.73, 3.6], [4.93, 0.72, 1.87], [10.98, 5.84, 8.33], [3.85, 7.94, 6.32], [7.3, 4.21, 7.02], [8.11, 11.29, 9.65], [8.16, 8.39, 4.87], [8.83, 6.22, 6.08], [2.67, 3.26, 10.65], [0.02, 5.56, 2.64], [11.32, 10.5, 5.47], [9.57, 3.84, 2.79], [0.79, 0.29, 10.26], [2.59, 5.74, 3.24], [5.2, 7.98, 1.32], [6.0, 3.01, 1.51], [9.06, 9.85, 2.9], [6.96, 1.83, 8.39], [6.98, 3.75, 3.88], [3.81, 1.16, 8.5], [10.81, 8.79, 1.33], [5.23, 2.53, 6.62], [10.77, 7.89, 5.14], [1.26, 9.75, 2.79], [9.47, 5.77, 0.96], [2.97, 2.6, 1.7], [2.75, 10.03, 5.02], [5.56, 10.98, 9.12], [4.24, 3.78, 8.66], [4.94, 7.48, 3.99], [2.67, 0.33, 0.59], [1.55, 7.43, 1.54], [6.94, 0.84, 0.14], [6.43, 9.49, 3.18], [6.11, 6.45, 6.14], [9.69, 0.46, 6.71], [11.42, 3.34, 9.15], [1.43, 9.59, 0.11], [7.73, 6.54, 8.27], [3.11, 10.52, 9.92], [3.54, 10.24, 7.43], [3.8, 5.48, 5.44], [2.72, 0.4, 3.21], [9.51, 7.4, 10.37], [9.1, 10.67, 0.45], [1.95, 3.6, 4.6], [7.21, 6.26, 11.17], [0.5, 4.1, 6.73], [1.9, 4.93, 0.91], [7.69, 1.87, 5.86], [8.31, 8.18, 1.03], [9.42, 1.58, 11.04], [7.87, 11.01, 4.81], [2.63, 2.67, 6.89], [5.69, 5.42, 2.1], [0.57, 1.56, 5.85], [3.86, 9.58, 2.73], [1.93, 5.04, 8.87], [7.25, 11.07, 7.22], [9.25, 6.41, 3.49], [4.05, 5.57, 10.57], [10.04, 1.21, 4.3]], "Si": [[3.99, 2.53, 7.68], [3.22, 4.49, 9.71], [3.35, 1.03, 1.86], [4.68, 6.85, 5.46], [9.29, 7.23, 4.86], [3.99, 11.09, 8.71], [6.92, 0.19, 8.66], [9.32, 9.39, 1.39], [11.31, 9.03, 6.21], [8.64, 6.88, 0.11], [0.89, 8.9, 1.46], [2.03, 3.35, 0.63], [7.84, 9.67, 3.93], [1.37, 2.97, 5.97], [8.4, 0.34, 11.14], [5.12, 8.59, 2.81], [0.47, 4.59, 8.29], [1.47, 5.93, 2.1], [2.63, 10.31, 3.46], [2.86, 9.21, 6.39], [3.18, 4.6, 4.23], [5.79, 3.99, 2.82], [10.85, 0.55, 5.53], [6.34, 1.42, 1.53], [1.97, 10.95, 10.96], [7.4, 5.84, 6.86], [9.94, 5.37, 2.45], [6.78, 2.69, 7.0], [8.18, 0.28, 6.15]], "Zr": [[8.53, 2.45, 3.73], [5.41, 6.28, 0.39], [11.27, 1.95, 10.52], [9.61, 7.21, 8.44]]}}, "density": {"method": "The volume that VASP's r²SCAN+rVV10 gave after the learned potential's quench.", "known_error": "It was 4% from the measured density (root mean square) in 45 oxide glasses and dense films.", "g_per_cm3": 2.43}, "thermal_conductivity": {"method": "Calculated by the harmonic theory of Allen and Feldman, in r²SCAN+rVV10 without spin, by our plane-wave PAW DFT code. That relaxed the cell's atoms again at its volume, to 0.003 eV/Å, and found its force constants by perturbation theory, at 500 eV and Γ. They were interpolated to 4×4×4 wavevectors, with the long-ranged forces of the Born charges. A mode's diffusivity sums its couplings to the others by the heat flux, and we gave that sum's delta function a Gaussian's standard deviation of 1.5 meV, which is four spacings of the lower half of the modes. The modes have Bose–Einstein statistics, and the structure is frozen at every temperature. Anharmonicity, the long free paths of sound waves, any electrons' heat and a film's interfaces are left out.", "known_error": "It usually reads low, and it failed its check on films. For about 55 bulk oxide glasses at room temperature, it gave a median 0.8 of the measured value, and 0.65 to 1.1 for eight in ten. About a quarter of those were measured as diffusivities, which we multiplied by our own heat capacities. For 19 oxide and nitride films the median was 0.8 too, but that range was 0.5 to 1.6, and it predicted the changes between one laboratory's films no better than assuming none. In–Zn and In–Ga–Zn oxides read 0.45 to 0.75, and no oxide of Hf or Zr could be checked. Other temperatures are nearly unchecked, and the cold values can be much lower still, as Si₃N₄'s was at 100 K.", "cautions": ["Some of these results are doubtful; see the notes after them."], "at_300_k_w_per_m_k": 0.87, "along_x_y_and_z_at_300_k_w_per_m_k": [0.942, 0.933, 0.733], "by_temperature_w_per_m_k": {"100 K": 0.473, "150 K": 0.633, "200 K": 0.739, "250 K": 0.814, "300 K": 0.87, "400 K": 0.946, "500 K": 0.995, "600 K": 1.03}, "notes_on_the_results": {"cautions": ["In this cell, some interpolated modes away from Γ are imaginary, and are left out."]}}, "dielectric_response": {"method": "Perturbation theory in r²SCAN+rVV10 by our DFT code, on a shifted 2×2×2 mesh, with the ions' part from the harmonic modes at Γ. One soft mode can dominate that part in a cell.", "known_error": "These weren't themselves checked against measurements. In 356 oxide cells both constants were a median 2% above those of a method in VASP, whose static constant erred by about 25% against measured oxides. That one was 1.6 to 1.8 times too high for five of nine films with much La or Zr, and only 0.4 to 0.6 of the four highest measured constants, those of Nb₂O₅, SrTa₂O₆, LaLuO₃ and a bismuth borate.", "electronic_dielectric_constant": 2.29, "static_dielectric_constant": 4.4, "mean_born_charges_e": {"O": -1.71, "Si": 3.34, "Zr": 4.01}}, "run_times": ["r²SCAN+rVV10 relaxation, perturbation theory with a field and Allen–Feldman sums in our DFT code (99 atoms): 430 s on 16 vCPUs (AMD EPYC)."]}